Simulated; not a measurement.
{"film": "amorphous In–Ga–Zn oxide (In:Ga:Zn = 5:1:6)", "defect": "an oxygen vacancy", "method": "Plane-wave PAW DFT in VASP 6.6.1, with the potentials In_d, Ga_d_GW, Zn, O and H, at 450 eV, in a periodic amorphous cell of about 72 metal atoms, made self-consistent at the one k-point (¼, ¼, ¼). Each run begins with a rough one in PBEsol, which in a charged cell gives a BRMIX warning, as it starts from neutral atoms. Every run is a single point at a structure that r²SCAN relaxed in our DFT code, in a cell that a learned potential had quenched. A defect's structure is a minimum from a search about one site. It needn't be the lowest there, nor its charge the stable one. The cell has one defect for about 100 O, and a uniform background cancels any charge. Its O are matched to the perfect film's by the least movement, which also names any vacant site, and a distance from the defect is from the nearest of that site and its H. r²SCAN and LAK are meta-GGAs, and HSE06 is a screened hybrid. A quadrupole coupling, as NMR sees it, is C_Q = eQV_zz/h, where V_zz is the largest principal value in size of the electric field gradient at the nucleus, with the atoms at rest and no spin. η is that tensor's asymmetry, from 0 to 1, and near 1 the sign of C_Q means little. Q is 2.85783 for ²H, −25.58 for ¹⁷O, 772 for ¹¹⁵In, 107 for ⁷¹Ga and 122 for ⁶⁷Zn, in mb (Pyykkö, Mol. Phys. 116, 1328, 2018), the last good to 8%. The cores are frozen, so their polarisation is left out. The atoms described are any H, any hydroxyl's O, the nearest metal to any H on metal and, where electrons are trapped, the nearby metal or pair of metals whose spheres gain most s electrons in r²SCAN. Beside an H, those must also match the metals that hold the electrons in our DFT code. If that leaves no O or no metal, the most changed one is added, which is that within 4 Å whose 1s level the defect moves most, up or down. In, Ga and Zn count as bonded to O within 2.65, 2.35 and 2.5 Å, and to H within 2.45, 2.2 and 2.25, and H to O within 1.3.", "film's_making": "The film is modelled by 7 cubic, periodic and stoichiometric cells of 162 atoms, with no surface and no hydrogen of their own. A learned potential cooled each from a melt, at 10 K/ps from 1,900 to 700 K, at no pressure. 1 more of this film's cells was dropped for beginning to crystallise. r²SCAN relaxed the cells to zero pressure, though a cube keeps a shear stress of about 1 GPa, and aged them: it put a vacancy (neutral, and +2) or a proton at each O, or a hydride beside each metal atom, relaxed, undid that and relaxed again, and kept any form that was over 0.04 eV lower with no O–O or metal–metal bond. A wider search can still find lower ones. A sputtered or ALD film isn't made so, and its structure may differ.", "known_errors": "Against PySCF's r²SCAN with all electrons in 11 small molecules, the gradients at In, Ga and Zn were on average 10 to 12% too small with the usual potentials, and 2 to 4% with semicore ones, which free the next s and p shells. With either they were about 4% too small at O, and 3% too large at H. In four cells of amorphous InGaZnO₄, semicore potentials raised In's by 10%, Ga's by 9% and Zn's by 4%. No value here is corrected for that. In five defects' cells with the usual potentials, a cutoff of 600 eV or four k-points moved an element's in r²SCAN by under 1% on average. No larger cell was tried, and no second code has repeated a film.", "lab_check": "Against seven measured couplings of Zn, Ga and O in crystalline oxides and hydroxides, r²SCAN's median miss was 20%, which misses our bar of 15%, LAK's 20% and HSE06's 18%. r²SCAN's were 20 to 26% too small at three Ga, 43% at the one Zn, and up to 17% too large at three O. With semicore potentials, which we tried afterwards, its median miss was 18%. We found none at In or H, or in a film.", "series": "Quadrupole couplings: oxygen vacancies in amorphous In–Ga–Zn oxide (In:Ga:Zn = 5:1:6)", "cell": {"name": "cell 7, site 121", "atoms_with_no_defect": "In30 Ga6 Zn36 O90", "side_Å": 12.73, "film's_density_g/cm³": 6.14}, "charge": "0", "metals_about_the_vacant_site_in_the_perfect_film": "In2Ga", "atoms_within_4_Å_of_the_defect_or_described_below,_by_their_numbers_in_this_cell,_xyz_in_Å": "the vacant site: 0.00 0.00 0.00; In 9: 0.25 0.66 1.40; Ga 32: 0.95 0.00 -1.39; O 113: -0.44 -1.54 -1.43; In 1: -2.21 -0.68 -0.54; O 119: 0.68 1.75 -1.92; O 83: 2.11 -0.31 1.80; O 75: -2.68 1.15 0.33; O 135: 2.87 0.01 -0.87; O 156: -2.15 -1.71 1.33; O 120: 0.05 2.78 1.34; Zn 63: 2.90 -1.49 0.49; O 79: -0.11 -0.16 3.43; O 82: 1.31 -0.63 -3.15; In 17: 0.27 -3.50 -0.82; O 136: 2.28 -2.75 -0.99; Zn 64: -1.79 -0.97 3.10; Zn 43: 3.46 1.45 0.29", "about_this_form": ["In r²SCAN this form's highest filled level lies over the conduction edge or within 0.3 eV of it, so in a larger cell the band may take its electrons.", "The perfect film here is a lower form of the cell, to which the search for this defect led."], "nuclei": [{"nucleus": "¹⁷O of atom 113", "is": "the most changed O within 4 Å", "neighbours_(and_how_many_O_each_metal_has)": "Ga at 2.07 Å (4 O), In at 2.16 Å (4 O), In at 2.18 Å (5 O), Zn at 2.18 Å (5 O)", "from_the_defect_Å": 2.15, "in_the_perfect_film": "Zn at 1.96 Å (5 O), In at 2.09 Å (5 O), In at 2.14 Å (5 O), In at 2.40 Å (6 O)", "moved_from_there_Å": 0.77, "in_the_perfect_film_in_r²SCAN": {"C_Q_MHz": 3.9, "η": 0.28}, "C_Q_MHz": {"r²SCAN": -2.34, "LAK": -2.19, "HSE06": -2.5}, "η": {"r²SCAN": 0.77, "LAK": 0.73, "HSE06": 0.79}}, {"nucleus": "¹¹⁵In of atom 9", "is": "a metal with a share of the trapped electrons", "neighbours": "O at 2.13, 2.13 and 2.22 Å; nearest metal Ga at 2.95 Å", "from_the_defect_Å": 1.57, "in_the_perfect_film": "O at 2.05, 2.09, 2.13, 2.13 and 2.49 Å; nearest metal Zn at 3.02 Å", "moved_from_there_Å": 0.56, "s_electrons_gained_in_r²SCAN": 0.16, "in_the_perfect_film_in_r²SCAN": {"C_Q_MHz": 276, "η": 0.95}, "C_Q_MHz": {"r²SCAN": 241, "LAK": 246, "HSE06": 256}, "η": {"r²SCAN": 0.6, "LAK": 0.5, "HSE06": 0.58}}], "other_atoms_within_4_Å": {"columns": "the atom (and its neighbours), its distance from the defect in Å, C_Q in MHz in the perfect film in r²SCAN, the same here in r²SCAN, LAK and HSE06, and η here in r²SCAN", "rows": ["Ga 32 (4 O) 1.68 -16.4 10.8 11.4 11.1 0.76", "In 1 (4 O, was 5 O) 2.37 -188 -226 -224 -239 0.14", "O 119 (In2Ga, was In3Ga) 2.69 -4.20 -5.06 -4.72 -5.29 0.54", "O 83 (InZn2, was InZn3) 2.79 3.42 2.72 2.62 2.94 0.38", "O 75 (In2Zn) 2.94 4.73 4.17 3.95 4.37 0.77", "O 135 (GaZn3) 3.00 2.06 -2.53 -2.47 2.55 0.99", "O 156 (InGaZn) 3.05 4.54 4.31 3.97 4.60 0.65", "O 120 (In2Zn) 3.09 6.40 6.30 5.85 6.59 0.51", "Zn 63 (4 O) 3.30 30.2 31.2 31.8 31.7 0.22", "O 79 (InZn3) 3.44 2.88 -3.32 -3.14 -3.41 0.76", "O 82 (In2GaZn) 3.47 2.98 1.83 1.73 1.98 0.89", "In 17 (5 O) 3.61 375 296 293 314 0.47", "O 136 (In2Zn2) 3.71 4.35 4.53 4.34 4.69 0.34", "Zn 64 (4 O) 3.71 20.3 19.5 19.9 20.1 0.89", "Zn 43 (4 O) 3.77 -21.8 -22.2 -22.6 -23.2 0.41"]}, "run_times": ["r²SCAN ground state, with core levels and field gradients, in VASP, 2 runs (161 to 162 atoms): 481 to 762 s each on 16 vCPUs (AMD EPYC, Intel Xeon).", "LAK ground state, with core levels and field gradients, in VASP (161 atoms): 870 s on 16 vCPUs (AMD EPYC).", "HSE06 ground state, with core levels and field gradients, in VASP (161 atoms): 4,071 s on 16 vCPUs (AMD EPYC)."]}